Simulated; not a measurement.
{"formula": "Rb2SnTeSe2", "space_group": "P-1", "property": "electric field gradients and quadrupole couplings", "method": {"name": "r²SCAN+rVV10", "program": "dft", "known_error": "In our tests on 74 crystals, 83 quadrupole couplings of various elements lay typically 10% from the measured ones, and within 25% four times in five, though small ones can be far off."}, "notes": ["The gradients are for atoms at rest. Vzz is the tensor's principal value of largest size. A coupling is the size of eQVzz/h, for the isotope's tabulated quadrupole moment Q (Stone, IAEA, INDC(NDS)-0833, 2021). A site's number counts its element's sites in the structure's order.", "Spin–orbit coupling is left out, which can move the gradients at and beside Sn and Te. In our tests it moved some heavy elements' by next to nothing, and Bi's in Bi₂Se₃ by over half.", "The remaining notes are on the crystal's structure and ground state.", "The gap in r²SCAN+rVV10 is typically 20 to 30% too narrow, by our tests."], "caution": "Some of these results are doubtful; see the notes after them.", "structure": {"cell": {"a": 7.321, "b": 8.022, "c": 9.195, "alpha": 74.8, "beta": 70.49, "gamma": 64.69}, "sites": [["Rb", "2i", 0.0849, 0.2083, 0.1288], ["Rb", "2i", 0.3105, 0.5652, 0.3419], ["Sn", "2i", 0.3679, 0.0575, 0.6906], ["Te", "2i", 0.3913, 0.7828, 0.9333], ["Se", "2i", 0.167, 0.3877, 0.7282], ["Se", "2i", 0.2586, 0.9739, 0.4827]], "relaxed_in": "r²SCAN+rVV10", "starting_structure": "a calculated one from the Open Quantum Materials Database"}, "values": {"sites": {"Rb1": {"Vzz_1e21_V_per_m2": 2.09, "asymmetry": 0.77, "Vzz_axis": "at 57° to its shortest bond (to Se)", "isotope": "87Rb", "quadrupole_coupling_size_MHz": 6.74, "highest_NQR_line_MHz": 3.69}, "Rb2": {"Vzz_1e21_V_per_m2": 2.64, "asymmetry": 0.85, "Vzz_axis": "at 68° to its shortest bond (to Se)", "isotope": "87Rb", "quadrupole_coupling_size_MHz": 8.53, "highest_NQR_line_MHz": 4.75}, "Sn": {"Vzz_1e21_V_per_m2": -12.4, "asymmetry": 0.82}, "Te": {"Vzz_1e21_V_per_m2": 63.8, "asymmetry": 0.02}, "Se1": {"Vzz_1e21_V_per_m2": 36.5, "asymmetry": 0.12}, "Se2": {"Vzz_1e21_V_per_m2": -30.2, "asymmetry": 0.34}}}, "ground_state": {"method": "r²SCAN+rVV10", "program": "dft", "energy_above_hull_meV_per_atom": 5, "magnetic_order": "none"}, "notes_on_the_results": {"notes": ["Where the asymmetry is near 1, Vzz's sign and axis say little."]}, "run_times": {"this_property": ["r²SCAN+rVV10 single point with electric field gradients (12 atoms, 100 k-points): 22 s on 16 vCPUs (Intel Xeon)."]}}